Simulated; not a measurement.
{"formula": "YCuSc4S8", "space_group": "R3m", "property": "Raman spectrum", "method": {"name": "harmonic modes at Γ, from force constants, Born charges and Raman tensors by perturbation theory in r²SCAN, with Placzek's formula for a powder's areas at 532 nm and 300 K, off resonance", "program": "The DFT code, with our own scripts for the modes, their symmetries and their areas", "known_error": "In our tests on 40 insulators, half of 110 measured Raman lines were met within 1.4%, and nine in ten within 7%; the line of largest area was the one that is measured strongest in 8 of 10 crystals (whose spectra we took from memory), and no efficiency was set against a measured one."}, "notes": ["Strongest means of largest area. Widths aren't calculated, and a narrow line may stand taller.", "Only a few kinds of bond are examined in naming a mode's motion, so it may also stretch others.", "Copper's filled 3d levels lie too high in r²SCAN, which often makes the gap far too narrow, so the electrons' response may be several times too large.", "Stability away from Γ wasn't calculated.", "The remaining notes are on the crystal's structure and ground state.", "r²SCAN puts Cu's and Ag's filled d levels too high, so such a compound's gap is typically 0.6 to 1.1 eV too narrow, and can close."], "caution": "Some of these results are doubtful; see the notes after them.", "values": {"lines_allowed_by_symmetry": 23, "strongest_line_cm-1": 350, "strongest_line_percent_of_area": 25, "strongest_line_efficiency_1e-9_per_cm_per_sr": 2100, "total_efficiency_1e-9_per_cm_per_sr": 8700, "lines": [{"frequency_cm-1": 80, "symmetry": "E", "area_percent_of_strongest": "<1", "kinetic_energy_and_motion": "Y 43%, S 29%, Sc 25%"}, {"frequency_cm-1": 83, "symmetry": "A1", "area_percent_of_strongest": 53, "kinetic_energy_and_motion": "Cu 84%"}, {"frequency_cm-1": 104, "symmetry": "E", "area_percent_of_strongest": 34, "kinetic_energy_and_motion": "Cu 79%"}, {"frequency_cm-1": 124, "symmetry": "A1", "area_percent_of_strongest": 10, "kinetic_energy_and_motion": "Sc 39%, S 34%, Y 25%"}, {"frequency_cm-1": 132, "symmetry": "E", "area_percent_of_strongest": 5, "kinetic_energy_and_motion": "Sc 56%, S 41%"}, {"frequency_cm-1": 148, "symmetry": "E", "area_percent_of_strongest": 12, "kinetic_energy_and_motion": "Sc 64%, S 23%"}, {"frequency_cm-1": 197, "symmetry": "E", "area_percent_of_strongest": 27, "kinetic_energy_and_motion": "S 99%"}, {"frequency_cm-1": 202, "symmetry": "A1", "area_percent_of_strongest": 24, "kinetic_energy_and_motion": "S 61%, Sc 24%"}, {"frequency_cm-1": 207, "symmetry": "E", "area_percent_of_strongest": 30, "kinetic_energy_and_motion": "S 84%"}, {"frequency_cm-1": 222, "symmetry": "E", "area_percent_of_strongest": 10, "kinetic_energy_and_motion": "S 75%, Sc 18%"}, {"frequency_cm-1": 227, "symmetry": "A1", "area_percent_of_strongest": 7, "kinetic_energy_and_motion": "S 64%, Y 28%"}, {"frequency_cm-1": 229, "symmetry": "E", "area_percent_of_strongest": 12, "kinetic_energy_and_motion": "S 53%, Sc 42%; stretches Sc–S"}, {"frequency_cm-1": 238, "symmetry": "E", "area_percent_of_strongest": 19, "kinetic_energy_and_motion": "S 56%, Sc 42%; stretches Sc–S"}, {"frequency_cm-1": 261, "symmetry": "E", "area_percent_of_strongest": 1, "kinetic_energy_and_motion": "S 82%; stretches Sc–S"}, {"frequency_cm-1": 274, "symmetry": "E", "area_percent_of_strongest": 6, "kinetic_energy_and_motion": "S 90%"}, {"frequency_cm-1": 277, "symmetry": "A1", "area_percent_of_strongest": 3, "kinetic_energy_and_motion": "S 72%, Sc 27%"}, {"frequency_cm-1": 286, "symmetry": "A1", "area_percent_of_strongest": 2, "kinetic_energy_and_motion": "S 59%, Sc 39%"}, {"frequency_cm-1": 326, "symmetry": "E", "area_percent_of_strongest": 3, "kinetic_energy_and_motion": "S 54%, Sc 39%; stretches Sc–S"}, {"frequency_cm-1": 327, "symmetry": "A1", "area_percent_of_strongest": 3, "kinetic_energy_and_motion": "Sc 54%, S 45%; stretches Sc–S"}, {"frequency_cm-1": 339, "symmetry": "A1", "area_percent_of_strongest": 16, "kinetic_energy_and_motion": "S 59%, Sc 41%; stretches Sc–S"}, {"frequency_cm-1": 346, "symmetry": "E", "area_percent_of_strongest": 22, "kinetic_energy_and_motion": "S 59%, Sc 40%; stretches Sc–S"}, {"frequency_cm-1": 350, "symmetry": "A1", "area_percent_of_strongest": 100, "kinetic_energy_and_motion": "S 69%, Sc 26%; stretches Sc–S"}, {"frequency_cm-1": 373, "symmetry": "A1", "area_percent_of_strongest": 5, "kinetic_energy_and_motion": "S 88%; stretches Sc–S"}], "optical_modes_by_where_symmetry_allows_them": {"Raman and infrared": "10A1 + 13E", "neither Raman nor infrared": "3A2"}, "mean_electronic_permittivity": 7.07}, "structure": {"cell": {"a": 7.514, "c": 18.764}, "sites": [["Y", "3a", 0, 0, 0], ["Cu", "3a", 0, 0, 0.3724], ["Sc", "3a", 0, 0, 0.6245], ["Sc", "9b", 0.1744, 0.8256, 0.8285], ["S", "3a", 0, 0, 0.243], ["S", "3a", 0, 0, 0.7562], ["S", "9b", 0.1652, 0.8348, 0.0855], ["S", "9b", 0.1726, 0.8274, 0.5735]], "relaxed_in": "r²SCAN", "starting_structure": "a calculated one from the Alexandria database"}, "ground_state": {"method": "r²SCAN", "program": "dft", "energy_above_hull_meV_per_atom": 65, "magnetic_order": "none"}, "notes_on_the_results": {"notes": ["In the vibration at 350 cm⁻¹, with the largest move of an atom taken as 0.1 Å, the first-order changes of length include +0.04 to +0.10 Å for Cu–S (2.36 to 2.43 Å long, and changing most at 2.36), −0.09 to +0.04 Å for Sc–S (2.44 to 2.64 Å long, and changing most at 2.55) and −0.08 to +0.01 Å for Y–S (2.68 to 2.73 Å long, and changing most at 2.68).", "For the three strongest lines, the sites with at least 15% of the kinetic energy are: S3 (63%) and Sc2 (25%) in the A1 line at 350 cm⁻¹; Cu (84%) in the A1 line at 83 cm⁻¹; Cu (79%) in the E line at 104 cm⁻¹. An element's sites are numbered in the structure's order.", "With a least direct gap of only 1.25 eV in r²SCAN, the Raman strengths are rough, and in our test a gap of 1.2 eV gave ZnO the wrong strongest line. They grow fast as a gap narrows, so any error in the gap shows in them, and a laser of 2.33 eV that is near the real gap, or above it, gives other strengths, by resonance.", "Polar modes are given at their transverse frequencies, with only the Raman area that is scattered within about 15 cm⁻¹ of those. Their longitudinal and oblique waves scatter at other frequencies, up to 398 cm⁻¹, and are left out of the lines, the total and the shares."]}, "run_times": {"this_property": ["r²SCAN DFPT Γ-point phonons, permittivity and Born charges with their ground state (14 atoms, 4×4×4 k-mesh, further k-points of its own for the field's response): 87 s on 16 vCPUs (Intel Xeon).", "r²SCAN DFPT Raman tensors and χ⁽²⁾ with their ground state (14 atoms, 3×3×3 k-mesh, 4×4×4 k-mesh for the density and further k-points of its own for the field's response): 2.4 min on 16 vCPUs (Intel Xeon).", "Together these used 61 vCPU-minutes."]}}